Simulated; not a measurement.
{"material": "amorphous Ge₂₉Te₆₁Se₁₀", "family": "infrared chalcogenide glasses", "design": {"base": "Te", "second": "Ge", "second_percent": 29, "third": "Se", "third_percent": 10, "fourth": null, "fourth_percent": 0}, "nominal_atomic_percent": {"Ge": 29.0, "Se": 10.0, "Te": 61.0}, "method": "A learned potential (a NEP) cooled 6 melts of about 100 atoms (starting temperature 1200 K) at 0.7 K/ps, under 0.3 GPa, and another, PET-MAD, annealed them. r²SCAN+rVV10 then relaxed each glass's atoms and volume at 0 K. The melts were cooled under a load, which was chosen to bring six trial glasses near their measured densities. So fast a quench leaves more disorder than a real glass has, and the composition may really crystallise or unmix. VASP then calculated the cells in r²SCAN+rVV10 at one k-point, without spin. A cell counts as relaxed if no force is over 0.15 eV/Å. A learned potential proposes how the ions follow a strain or a field, and directions in which it slides are pinned. That can leave one cell's modulus a fifth too high. The moduli are Voigt's averages, an upper bound. Neighbours are counted within 0.4 Å of the sum of their covalent radii but not across four-membered rings, and their means are over the atoms. The mean bond length averages each kind of bond's median. The formation energy is from the elements' crystals and molecules, whose runs had their own cutoff and k-meshes, with no correction. The electrons' responses are plain r²SCAN's. The spectrum is of independent electrons on a finer mesh, with the empty bands raised by HSE06's shift. Tauc's line is fitted where α is 100,000 to 400,000 per cm. The index is at 1550 nm, from that spectrum alone. The index leaves out the defects' absorption, below the Tauc gap or under 0.25 eV in r²SCAN. A nearly gapless cell's index can be a fifth from the others'.", "check_against_measurements": {"summary": "Against measurements on chalcogenide films and glasses, this method's mean error, and its root-mean-square error in a change, were: density 3% low and 4% (32 cases, and 1 with no value); Young's modulus 14% low and 20% (32 cases); index 7% high and 11% (18 cases); dielectric constant κ 4% high and 24% (8 cases, and 2 with no value); Tauc gap 22% low and 29% (27 cases). Over amorphous materials of all sorts, they were 1% high and 2% for 50 bond lengths, and 1% high and 13% for 53 coordination numbers. Between like materials the Tauc gap did no better than predicting no change. There were too few cases to judge dielectric constant κ. No formation energy or thermal conductivity was compared.", "properties": {"density": {"bar": "met", "least_change_taken_as_resolved": "10%"}, "Young's modulus": {"bar": "missed, with an error in a change of 20%, against a bar of 13% and 44% for predicting no change", "least_change_taken_as_resolved": "22%"}, "refractive index": {"bar": "missed, with an error in a change of 11%, against a bar of 3.5% and 22% for predicting no change", "least_change_taken_as_resolved": "13%"}, "mean bond length": {"bar": "missed, with an error in a change of 2.7% among films, against a bar of 2% and 22% for predicting no change", "least_change_taken_as_resolved": "4%"}, "mean coordination number": {"bar": "missed, with an error in a change of 13% (15% among films), against a bar of 10% and 69% for predicting no change", "least_change_taken_as_resolved": "17%"}}, "failed": {"Tauc gap, between like materials": "an error in a change of 29%, against a bar of 9% and 24% for predicting no change"}}, "remarks": ["Tauc's line is fitted to the cells' mean r²SCAN spectrum of independent electrons, raised by that much, where α is 100,000 to 400,000 cm⁻¹."], "density_g_per_cm3": {"mean": 5.224, "standard_error": 0.027, "cells": 6}, "youngs_modulus_gpa": {"mean": 19.477, "standard_error": 1.125, "cells": 6}, "refractive_index": {"mean": 3.989, "standard_error": 0.088, "cells": 4}, "static_dielectric_constant": {"mean": 20.232, "standard_error": 2.373, "cells": 2}, "tauc_gap_ev": {"mean": 0.702, "standard_error": 0.029, "cells": 4}, "mean_coordination": {"mean": 2.65, "standard_error": 0.026, "cells": 6}, "mean_bond_length_angstrom": {"mean": 2.637, "standard_error": 0.008, "cells": 6}, "formation_energy_ev_per_atom": {"mean": 0.026, "standard_error": 0.002, "cells": 6}, "reuss_lower_bound_on_youngs_modulus_gpa": 16.779, "neighbours": {"Ge": {"Ge": {"number": 0.264, "median_distance_angstrom": 2.53}, "Se": {"number": 0.678, "median_distance_angstrom": 2.396}, "Te": {"number": 2.81, "median_distance_angstrom": 2.641}}, "Se": {"Ge": {"number": 1.967, "median_distance_angstrom": 2.396}, "Te": {"number": 0.083, "median_distance_angstrom": 2.6}}, "Te": {"Ge": {"number": 1.336, "median_distance_angstrom": 2.641}, "Te": {"number": 0.874, "median_distance_angstrom": 2.82}}}, "spectrum": {"note": "Near and below the gap it includes the defect states that so fast a quench leaves.", "photon_energy_ev": [0.2, 0.7, 1.2, 1.7, 2.2, 2.7, 3.2, 3.7], "epsilon_2": [0.0, 1.233, 5.18, 10.475, 12.245, 12.178, 11.419, 10.608]}, "notes_on_the_results": {"remarks": ["Cell 2 gave no response to a field. The electrons didn't reach self-consistency.", "Cell 3 gave no response to a field. Its gap in r²SCAN is under 0.25 eV, which is too narrow for a finite field.", "HSE06's highest filled and lowest empty levels at Γ, which may be a defect's, lie 0.80, 0.72, 0.59, 0.92 eV apart in the cells. It puts the six levels on each side of the gap 0.35 eV further apart, on average, than r²SCAN does.", "The cells' own indices are 4.196, 3.953, 4.024, 3.778, and those cells' mean density is 5.197 g/cm³.", "These cells' mean spectrum absorbs at the index's wavelength (α is about 20,000 cm⁻¹), so that figure is the real part."]}, "run_times": ["melt and quench on a learned NEP in LAMMPS, and an anneal on PET-MAD-S 1.6, 6 runs (100 atoms): 1,064 to 1,222 s each on 4 vCPUs (AMD EPYC).", "r²SCAN+rVV10 relaxation in VASP, 6 runs (100 atoms): 742 to 3,798 s each on 16 vCPUs (AMD EPYC, Intel Xeon).", "r²SCAN response to a field in VASP, 2 runs (100 atoms): 2,507 to 3,152 s each on 16 vCPUs (AMD EPYC, Intel Xeon).", "r²SCAN+rVV10 force constants in VASP, 2 runs (100 atoms): 633 to 1,045 s each on 16 vCPUs (Intel Xeon).", "r²SCAN+rVV10 elastic constants in VASP, 6 runs (100 atoms): 804 to 1,500 s each on 16 vCPUs (AMD EPYC, Intel Xeon).", "HSE06 levels in VASP, 4 runs (100 atoms): 261 to 283 s each on 16 vCPUs (AMD EPYC, Intel Xeon).", "r²SCAN optical spectrum in VASP, 4 runs (100 atoms): 450 to 859 s each on 16 vCPUs (AMD EPYC, Intel Xeon).", "r²SCAN response to a field in VASP, with no result, 2 runs: 112 to 7,252 s each on 16 vCPUs (AMD EPYC, Intel Xeon)."]}